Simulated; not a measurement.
{"formula": "Cs2CdPdCl6", "space_group": "I4/mmm", "property": "Bader charges", "method": {"name": "r²SCAN+rVV10, with Bader's analysis of the density", "program": "our DFT code", "known_error": "In our tests on over 100 crystals, our DFT code's and VASP's mean charges of an element differed by 0.01 e in the median, and by about 0.3 e at most, in perchlorates, where our DFT code's match a calculation with all the electrons."}, "notes": ["Sites are numbered by element in the order of the structure's list, and are given only where an element's atoms differ by 0.05 e or more.", "A Bader charge is not an oxidation state: in a salt it's usually smaller, and in an alloy it also counts how the atoms share the space.", "Our own script averages the atoms' charges, and gives any maximum of the density on a bond between two like atoms of a non-metal or metalloid to those atoms."], "caution": "The crystal's structure or ground state is in some doubt; see the notes after the results.", "structure": {"cell": {"a": 7.165, "c": 10.937}, "sites": [["Cs", "4d", 0, 0.5, 0.25], ["Cd", "2a", 0, 0, 0], ["Pd", "2b", 0, 0, 0.5], ["Cl", "4e", 0, 0, 0.2213], ["Cl", "8h", 0.27, 0.27, 0]], "relaxed_in": "r²SCAN+rVV10", "starting_structure": "a calculated one from the Open Quantum Materials Database"}, "values": {"mean_charges_e": {"Cs": 0.88, "Cd": 1.19, "Pd": 0.73, "Cl": -0.61}, "charges_of_unlike_sites_e": {"Cl1": -0.66, "Cl2": -0.59}, "mean_basin_volumes_Å3": {"Cs": 36.6, "Cd": 16.0, "Pd": 16.7, "Cl": 29.1}}, "ground_state": {"method": "r²SCAN+rVV10", "program": "our DFT code", "energy_above_hull_meV_per_atom": 37, "magnetic_order": "none"}, "notes_on_the_results": {"notes": ["The remaining notes are on the crystal's structure and ground state.", "In our tests on compounds of Rh, Ir, Pd, Pt or Au with oxygen or a halogen, so narrow a gap in r²SCAN+rVV10 was typically 45 to 65% narrower than HSE06's, which may itself be too wide."]}, "run_times": {"this_property": ["Our DFT code, r²SCAN+rVV10 single point with Bader charges (10 atoms, 128 k-points): 27 s on 4 vCPUs (Intel Xeon)."]}}